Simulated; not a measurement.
{"formula": "AgTi3S6", "space_group": "R-3", "property": "relaxed structure and formation energy", "method": {"name": "r²SCAN", "program": "dft", "known_error": "On compounds other than oxides and halides in our tests, it missed measured formation enthalpies by 0.06 eV per atom and volumes by 1.6% on average. Its competing phases and elements may have used any of our builds. Put on one zero, their energies agreed within 0.13 meV per atom in nine of ten, but about one magnetic run in fifty ended in another state."}, "notes": ["A learned potential took the relaxation's first steps, and DFT finished it. No distortion of lower symmetry was looked for, except any that an order of spins or orbitals brings, so the crystal may be unstable against one.", "The hull is built from a list of measured and predicted phases of these elements, in the same method. Most of those were relaxed by a learned potential and then loosely by DFT, which in a few left the potential's cell as it was.", "In our tests the cohesive energies of 22 transition metals missed by 0.4 eV per atom on average, and a compound carries its elements' errors in proportion.", "The states at the Fermi level are averaged over about 0.1 eV.", "A label such as Ti1 counts that element's sites, in the structure's order.", "The formation energy is relative to fcc Ag, ω-Ti (lower in r²SCAN than its usual form) and orthorhombic S₈.", "Our list of phases has no other structure of this formula, so none was compared.", "The relaxed crystal is itself among the listed phases, one from the Materials Project."], "structure": {"cell": {"a": 5.951, "c": 19.178}, "sites": [["Ag", "3a", 0, 0, 0], ["Ti", "3b", 0, 0, 0.5], ["Ti", "6c", 0, 0, 0.1678], ["S", "18f", 0.0004, 0.3368, 0.0926]], "relaxed_in": "r²SCAN", "before_relaxation": {"source": "a calculated one from the Materials Project", "space_group": "R-3", "cell": {"a": 5.948, "c": 19.147}, "sites": [["Ag", "3a", 0, 0, 0], ["Ti", "3b", 0, 0, 0.5], ["Ti", "6c", 0, 0, 0.1673], ["S", "18f", 0.0001, 0.3374, 0.0924]]}}, "values": {"formation_energy_eV_per_atom": -1.351, "energy_above_hull_meV_per_atom": 1, "cohesive_energy_eV_per_atom": 4.82, "band_gap_eV": 0.0, "states_at_fermi_level_per_eV_per_atom": 0.42, "unenhanced_sommerfeld_coefficient_mJ_per_K2_per_mol_of_atoms": 0.98, "density_g_per_cm3": 3.76, "volume_Å3_per_atom": 19.6, "magnetic_order": "none", "dimensions_of_bonding": 3, "is_polar": false, "nearest_neighbours_Å": {"Ti–S": 2.42, "Ag–S": 2.68}, "neighbours": {"Ag": "6 S at 2.68 Å and 2 Ti at 3.22 Å [AgS₆ octahedron, angles 81 to 99°]", "Ti1": "6 S at 2.43 Å [TiS₆ octahedron]", "Ti2": "6 S (3 at 2.42 and 3 at 2.47 Å) and 1 Ag at 3.22 Å [TiS₆ octahedron]", "S": "3 Ti (1 at 2.42, 1 at 2.43 and 1 at 2.47 Å) and 1 Ag at 2.68 Å"}, "shortest_distances_of_other_pairs_Å": {"Ti–Ti": 3.44}, "lowest_mixture_of_other_formulas": [{"formula": "AgTi4S8", "space_group": "C2/m", "share_of_atoms": 0.975, "formation_energy_eV_per_atom": -1.387, "structure_is_by_analogy": true}, {"formula": "Ag", "share_of_atoms": 0.025}], "energy_above_that_mixture_meV_per_atom": 1}, "notes_on_the_results": {"notes": ["Through its 6 S, Ag shares faces with 2 Ti, and corners with 12 Ti. Through its 6 S, Ti1 shares edges with 6 Ti, and corners with 6 Ag. Through its 6 S, Ti2 shares a face with 1 Ag, edges with 6 Ti, and corners with 3 Ag.", "No lower state came from starting with parallel or opposed spins. The first, coarse run had moments, which died in the relaxation."]}, "run_times": {"relaxation_and_ground_state": ["r²SCAN single point, 8 runs (10 atoms): from 8 s (196 k-points, light settings) to 23 s (196 k-points, spin-polarised, light settings) on 4 vCPUs (AMD EPYC), summing to 1.7 min.", "r²SCAN single point, 4 runs: from 8 s (10 atoms, 675 k-points) to 20 s (20 atoms, 100 k-points, spin-polarised, light settings) on 16 vCPUs (AMD EPYC), summing to 52 s.", "r²SCAN relaxation, 2 runs (10 atoms, 200 k-points, spin-polarised, 6 steps): 11 to 14 s each on 16 vCPUs (AMD EPYC).", "r²SCAN single point with band energies (10 atoms, 245 k-points, bands at 246 k-points): 14 s on 16 vCPUs (AMD EPYC).", "Together these used 31 vCPU-minutes."]}}